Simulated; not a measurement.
{"formula": "Na2CeSbS4", "space_group": "P2/m", "property": "band gap", "method": {"name": "HSE06, without phonons or spin–orbit coupling", "program": "dft", "known_error": "We have no test on such magnets, and in our tests on 44 magnetic insulators of 3d metals HSE06 missed the measured gap by 0.7 eV on average."}, "notes": ["Whether the gap is direct is judged in the zone of the magnetic cell, which is twice as large as the crystal's primitive cell and folds its bands.", "Spin–orbit coupling, which is left out, splits a partly filled f shell, and may change this gap markedly.", "The remaining notes are on the crystal's structure and ground state.", "r²SCAN leaves the 4f electron of trivalent Ce at the Fermi level, which can make an insulator a metal. A partly filled 4f shell has several states in r²SCAN, and a calculation can end in one that is up to 0.1 eV per atom above the lowest.", "r²SCAN can choose the wrong magnetic order, or give one to a crystal that really has none."], "caution": "The crystal's structure or ground state is in some doubt; see the notes after the results.", "structure": {"cell": {"a": 7.037, "b": 4.072, "c": 7.071, "beta": 109.45}, "sites": [["Na", "1a", 0, 0, 0], ["Na", "1f", 0, 0.5, 0.5], ["Ce", "1e", 0.5, 0.5, 0], ["Sb", "1g", 0.5, 0, 0.5], ["S", "2m", 0.2658, 0, 0.747], ["S", "2n", 0.2675, 0.5, 0.2624]], "relaxed_in": "r²SCAN", "starting_structure": "a calculated one from the Alexandria database"}, "values": {"band_gap_eV": 1.95, "gap_type": "indirect", "least_direct_gap_eV": 2.13, "band_gap_with_spin_orbit_eV": null}, "ground_state": {"method": "r²SCAN", "program": "dft", "energy_above_hull_meV_per_atom": 33, "band_gap_eV": 0.5, "band_gap_with_spin_orbit_eV": 0.44, "magnetic_order": "antiferromagnetic", "kind_of_order_is_decided_in_this_method": false}, "notes_on_the_results": {"notes": ["HSE06 with spin–orbit coupling isn't set up here for magnets. The change that the coupling makes in r²SCAN would leave a gap of 1.89 eV, but what it does to this partly filled shell there needn't hold in HSE06.", "The remaining notes are on the crystal's structure and ground state.", "The magnetic order is undecided, since the lowest states are too close to rank with confidence.", "The gap depends on the order: in r²SCAN and on the same k-points, another state, with a net moment of 1.0 μB per formula unit, has a gap that is 0.06 eV narrower."]}, "run_times": {"this_property": ["HSE06 single point with band energies (16 atoms, 3×3×3 k-mesh, bands at 10 k-points, spin-polarised): 12 min on 16 vCPUs (Intel Xeon)."]}}